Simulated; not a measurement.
{"formula": "Ba2InNbO6", "space_group": "P4/mmm", "property": "phonon spectrum", "method": {"name": "harmonic phonons by finite displacements in r²SCAN", "program": "Our DFT code for the forces and phonopy 4.13 for the interpolation, with our own scripts for the force constants and sums", "known_error": "In our tests of r²SCAN, 11 of 136 crystals with a measured structure had an imaginary mode, and in 7 crystals whose lowest mode was at 20i to 73i cm⁻¹, VASP's lay within 9 cm⁻¹ of it."}, "notes": ["The force constants are from frozen waves at 7 distinct wavevectors, on a superlattice that is at least 11 Å across.", "The LO–TO splitting is from Born charges and ε∞ found by perturbation theory in our DFT code with r²SCAN.", "The optical frequencies at Γ are without the shift of the longitudinal modes.", "The zone's boundary is listed only where a wave doubles the cell.", "The dispersion's lines are in the reciprocal axes of the conventional cell, and run from Γ up to the wave that doubles the primitive cell. A point with * is interpolated, which is least sure for the lowest branches, and can make a real mode imaginary. At ζ = 0 the longitudinal modes have their shift for that direction.", "A negative frequency is an imaginary one.", "The remaining notes are on the crystal's structure and ground state.", "The gap of an oxide of Zn, Cd, In or tetravalent Sn in r²SCAN is often half the real one."], "caution": "Some of these results are doubtful; see the notes after them.", "structure": {"cell": {"a": 4.141, "c": 8.43}, "sites": [["Ba", "2g", 0, 0, 0.2321], ["In", "1c", 0.5, 0.5, 0], ["Nb", "1d", 0.5, 0.5, 0.5], ["O", "2e", 0, 0.5, 0.5], ["O", "2f", 0, 0.5, 0], ["O", "2h", 0.5, 0.5, 0.2712]], "relaxed_in": "r²SCAN", "starting_structure": "a calculated one from the Alexandria database"}, "values": {"has_imaginary_modes": true, "most_imaginary_frequency_cm-1": -233, "most_imaginary_at": "Γ", "highest_frequency_cm-1": 792, "optical_frequencies_at_gamma_cm-1": [-233, -233, 87, 87, 106, 106, 116, 132, 132, 143, 150, 165, 212, 212, 238, 238, 238, 287, 287, 302, 432, 439, 439, 605, 678, 678, 741], "highest_longitudinal_frequency_at_gamma_cm-1": 751, "frequencies_at_zone_boundary_cm-1": {"Z": [-230, -230, 57, 57, 67, 67, 98, 106, 108, 108, 131, 131, 145, 169, 176, 221, 221, 231, 231, 284, 284, 301, 389, 430, 440, 440, 678, 678, 738, 755], "X": [-207, 82, 83, 85, 87, 97, 102, 121, 122, 134, 176, 180, 203, 204, 235, 247, 248, 249, 295, 298, 326, 377, 398, 425, 429, 538, 565, 680, 702, 768], "R": [-204, 79, 84, 87, 87, 101, 110, 138, 139, 158, 164, 164, 185, 205, 211, 243, 248, 292, 297, 298, 317, 374, 399, 420, 431, 529, 554, 680, 729, 760], "M": [-52, 70, 70, 83, 99, 99, 108, 111, 111, 124, 125, 220, 220, 238, 238, 268, 271, 271, 333, 333, 363, 382, 398, 398, 410, 504, 556, 567, 754, 792], "A": [-48, 87, 101, 101, 105, 107, 107, 123, 140, 140, 148, 148, 149, 259, 261, 261, 272, 272, 334, 334, 375, 382, 398, 398, 400, 504, 529, 576, 768, 786]}, "dispersion_cm-1": {"(ζ, 0, 0)": {"ζ = 0": [-233, 0, 0, 0, 62, 87, 87, 106, 116, 132, 132, 143, 150, 165, 195, 212, 221, 238, 238, 287, 287, 302, 398, 432, 439, 526, 605, 678, 727, 741], "ζ = 1/4*": [-208, 60, 65, 84, 86, 96, 111, 117, 122, 153, 156, 162, 176, 193, 194, 225, 234, 254, 257, 280, 291, 355, 411, 428, 431, 539, 586, 678, 716, 758], "ζ = 1/2": [-207, 82, 83, 85, 87, 97, 102, 121, 122, 134, 176, 180, 203, 204, 235, 247, 248, 249, 295, 298, 326, 377, 398, 425, 429, 538, 565, 680, 702, 768]}, "(ζ, ζ, 0)": {"ζ = 0": [-233, 0, 0, 0, 62, 87, 87, 106, 116, 132, 132, 143, 150, 165, 195, 212, 221, 238, 238, 287, 287, 302, 398, 432, 439, 526, 605, 678, 727, 741], "ζ = 1/4*": [69, 74, 86, 92, 98, 109, 123, 129, 147, 155, 155, 163, 185, 199, 200, 217, 227, 241, 270, 300, 328, 372, 412, 420, 431, 551, 578, 613, 740, 774], "ζ = 1/2": [-52, 70, 70, 83, 99, 99, 108, 111, 111, 124, 125, 220, 220, 238, 238, 268, 271, 271, 333, 333, 363, 382, 398, 398, 410, 504, 556, 567, 754, 792]}, "(0, 0, ζ)": {"ζ = 0": [-233, -233, 0, 0, 0, 87, 87, 106, 106, 126, 132, 132, 143, 165, 189, 212, 212, 237, 237, 287, 287, 302, 385, 432, 439, 439, 678, 678, 741, 751], "ζ = 1/4*": [-231, -231, 33, 33, 57, 81, 81, 107, 107, 127, 132, 132, 138, 167, 184, 216, 216, 235, 235, 286, 286, 302, 387, 431, 440, 440, 678, 678, 739, 753], "ζ = 1/2": [-230, -230, 57, 57, 67, 67, 98, 106, 108, 108, 131, 131, 145, 169, 176, 221, 221, 231, 231, 284, 284, 301, 389, 430, 440, 440, 678, 678, 738, 755]}}, "density_of_states": {"bin_width_cm-1": 40, "percent_of_modes": [0, 5, 17, 12, 10, 8, 8, 6, 3, 3, 9, 0, 0, 3, 3, 1, 2, 0, 4, 3], "percent_imaginary": 2.3}, "mean_frequency_cm-1": null, "zero_point_energy_meV_per_atom": null, "vibrational_entropy_J_per_K_mol_atoms": null, "isochoric_heat_capacity_J_per_K_mol_atoms": null}, "ground_state": {"method": "r²SCAN", "program": "our DFT code", "energy_above_hull_meV_per_atom": 64, "magnetic_order": "none"}, "notes_on_the_results": {"notes": ["There are imaginary modes at 6 of the 7 wavevectors that were calculated. The lowest calculated mode is 233i cm⁻¹ at Γ. It has 56% of its kinetic energy on O and 44% on Nb, and moves the atoms mostly perpendicular to c. O moves furthest. So the crystal would distort at 0 K, unless zero-point motion prevents it. Heat can make such a structure stable, which harmonic phonons can't show.", "The sums over the modes don't count as values, since they need every mode to be real. With every imaginary mode, which is 2.3% of all, taken as a real one of the same size, the sums over the zone give a mean frequency of 283 cm⁻¹, a zero-point energy of 52.6 meV per atom, and at 298 K an entropy of 25.6 and a heat capacity of 20.7 J/(K·mol of atoms). The lowest gap in the spectrum runs from 680 to 702 cm⁻¹.", "The remaining notes are on the crystal's structure and ground state.", "The crystal lies 64 meV per atom above another structure of this formula, one from the Materials Project in space group Fm-3m."]}, "run_times": {"this_property": ["Our DFT code, r²SCAN single point (10 atoms, 512 k-points): 20 s on 4 vCPUs (Intel Xeon).", "Our DFT code, r²SCAN single point, 42 runs: from 19 s (10 atoms, 512 k-points) to 2.6 min (40 atoms, 128 k-points) on 16 vCPUs (Intel Xeon), summing to 41 min.", "Our DFT code, r²SCAN DFPT permittivity and Born charges with their ground state (10 atoms, 100 k-points, further k-points of its own for the field's response): 30 s on 16 vCPUs (Intel Xeon).", "phonopy, phonon spectrum and thermal properties from given force constants (10 atoms): 2 s on 4 vCPUs (Intel Xeon).", "phonopy, phonon density of states from given force constants (10 atoms): 1 s on 4 vCPUs (Intel Xeon).", "phonopy, phonon dispersion from given force constants (10 atoms): 1 s on 4 vCPUs (Intel Xeon).", "Together these used 11 vCPU-hours."]}}